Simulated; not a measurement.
{"material": "amorphous Mo₅₁Si₄₉", "nominal_atomic_percent": {"Mo": 51.0, "Si": 49.0}, "how_its_cells_were_made": "The learned potential PET-MAD-S 1.6 cooled 6 melts of about 100 atoms (starting temperature 2000 to 2300 K) at 22 to 26 K/ps, with its pressure corrected to DFT's, to 45% of their starting temperature, and then to 300 K in a few ps. VASP, in r²SCAN at one k-point, without spin, then relaxed each glass's atoms and volume at 0 K. So fast a quench leaves more disorder than a real glass has, and the composition may really crystallise or unmix.", "cell": "Number 1 of 5. One cell's values scatter about the glass's.", "atoms_in_the_cell": {"Mo": 51, "Si": 49}, "structure": {"method": "A learned potential's quench, relaxed in r²SCAN by VASP.", "cubic_cell_side_angstrom": 11.332, "positions_angstrom": {"Mo": [[10.6, 9.66, 4.87], [6.8, 1.25, 3.16], [9.79, 7.4, 10.64], [11.19, 2.98, 3.79], [5.84, 8.61, 2.55], [9.75, 10.2, 0.21], [2.07, 4.79, 0.06], [8.32, 7.88, 4.68], [1.3, 8.46, 3.6], [1.65, 7.37, 9.88], [3.05, 0.26, 0.84], [9.36, 8.56, 7.45], [6.4, 0.51, 6.47], [10.44, 3.44, 8.43], [8.94, 1.1, 4.89], [3.59, 4.4, 2.38], [6.86, 6.49, 7.03], [5.42, 4.46, 0.51], [4.17, 5.65, 5.47], [6.32, 9.18, 6.97], [10.88, 0.45, 9.32], [4.66, 2.8, 4.65], [10.27, 7.71, 2.44], [1.48, 2.16, 10.12], [6.2, 7.14, 0.19], [4.09, 3.58, 9.29], [1.23, 8.64, 6.96], [8.81, 4.34, 5.44], [4.88, 8.02, 9.29], [3.76, 8.69, 4.82], [9.85, 1.31, 2.17], [6.52, 5.48, 9.45], [1.07, 9.28, 0.71], [1.1, 5.51, 3.0], [8.33, 1.35, 9.74], [6.99, 9.8, 11.07], [1.09, 2.79, 1.49], [3.37, 7.19, 1.0], [5.85, 3.7, 7.04], [11.28, 6.48, 8.17], [1.36, 0.16, 3.06], [2.24, 0.1, 7.82], [5.7, 1.3, 11.17], [4.3, 0.04, 3.81], [10.92, 7.01, 5.23], [2.17, 1.69, 5.51], [8.36, 10.15, 2.96], [10.35, 4.74, 1.23], [0.84, 4.6, 6.17], [7.82, 3.05, 0.85], [7.71, 5.68, 2.59]], "Si": [[8.68, 3.28, 3.2], [1.79, 10.84, 10.18], [4.55, 5.73, 7.93], [5.51, 10.96, 1.65], [1.65, 4.52, 8.74], [7.85, 0.51, 0.94], [2.89, 9.26, 8.73], [3.72, 1.01, 9.68], [7.46, 8.02, 9.14], [5.33, 6.2, 2.43], [6.33, 10.09, 4.52], [10.53, 2.69, 6.12], [10.78, 10.2, 2.43], [9.23, 1.17, 7.46], [6.25, 11.25, 9.04], [3.99, 5.97, 10.27], [0.65, 6.78, 0.83], [4.29, 1.67, 7.29], [0.34, 0.52, 0.58], [11.18, 9.1, 9.34], [1.97, 6.77, 5.6], [1.97, 10.46, 5.33], [11.08, 10.61, 7.19], [3.56, 2.69, 0.39], [10.26, 2.75, 10.92], [11.31, 0.7, 4.94], [8.04, 3.6, 8.12], [9.23, 6.28, 6.73], [8.77, 10.17, 9.23], [3.21, 6.78, 3.41], [10.0, 5.43, 3.6], [7.07, 2.6, 5.25], [4.19, 10.7, 6.33], [2.32, 3.84, 4.37], [8.98, 5.68, 8.99], [3.18, 3.8, 6.82], [8.15, 5.52, 0.13], [3.25, 9.49, 2.34], [3.86, 7.82, 7.05], [6.52, 3.07, 9.79], [6.46, 5.03, 4.74], [3.1, 1.95, 2.84], [8.36, 10.21, 5.86], [8.13, 8.14, 1.42], [5.88, 7.53, 4.93], [4.35, 9.4, 0.06], [1.07, 2.24, 7.66], [6.07, 3.57, 2.71], [11.15, 5.15, 10.29]]}}, "density": {"method": "The volume that VASP's r²SCAN gave after the learned potential's quench.", "known_error": "Against 31 measured amorphous metals it was 3% high on average, and its root-mean-square error in a change was 9%.", "g_per_cm3": 7.15}, "resistivity": {"method": "Calculated by the Kubo–Greenwood formula, in r²SCAN without spin, by our plane-wave PAW DFT code, at 500 eV on a shifted 3×3×3 mesh. The formula's delta function is broadened to a half-width of 0.1 eV at 1/e of its height. The conductivity is averaged over the axes. The structure is VASP's relaxed one, with no thermal motion, so the temperature enters only by the Fermi function. Spin–orbit coupling, localisation beyond the cell, and a real sample's impurities, voids and surfaces are left out.", "known_error": "It narrowly missed our bar on 93 measured amorphous metals with under 40% of Mn, Fe and Co. It was about 10% low on average, and the root-mean-square error of the logarithm was 26% (32% among films), against 53% for one constant. By a split made afterwards, the 71 that are based on transition metals give 21% against 28%, with 83% of clearly different pairs in the right order, where our bar is 85%. All ten that measure over 300 µΩ cm came out at 0.4 to 0.7 of that. Only one of the 93 held nitrogen, and none was a boride or phosphide of an early transition metal.", "cautions": ["Some of these results are doubtful; see the notes after them."], "at_300_k_microohm_cm": 229.0, "at_other_broadenings_microohm_cm": {"0.05 eV": 242.0, "0.2 eV": 215.0, "0.4 eV": 203.0}, "notes_on_the_results": {"cautions": ["In this cell, the program found no broadening at which the conductivity is level at 300 K.", "The ten checked alloys that were calculated at over 200 µΩ cm came out at 0.5 to 1.4 of their measured values, and mostly too low."]}}, "density_of_states": {"method": "Our sums over the same levels, in r²SCAN without spin, by our plane-wave PAW DFT code, each broadened by exp(−x²/s²) with s = 0.15 eV, and counting both spins.", "known_error": "It wasn't checked against measurements. A measured Sommerfeld coefficient is larger than the bare one, by the electrons' coupling to vibrations and spins.", "at_the_fermi_level_per_ev_and_atom": 0.52}, "run_times": ["r²SCAN ground state and Kubo–Greenwood sums in our DFT code (100 atoms): 155 s on 16 vCPUs (AMD EPYC)."]}